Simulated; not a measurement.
{"material": "amorphous SiO₂/largely crystalline HfO₂ with an oxide layer of 50% Nb and 50% Tb", "family": "dipole layers between amorphous silica and largely crystalline hafnia", "design": {"dopant": "Nb", "codopant": "Tb", "share": 50}, "added_cations_1e14_per_cm2": {"Nb": 3.63, "Tb": 3.63}, "method": "Learned potentials made this structure. NEP89 quenched the two films, and PET-MAD relaxed them, and then, with every mass set to 25 u, melted the middle of the stack at 5000 K, held it at 3200 K for 4.5 ps, cooled it to 1400 K in 9 ps and then to 100 K, and relaxed it. r²SCAN in our DFT code at 500 eV (PAW, Γ point, dipole correction) then relaxed it for up to 12 steps, towards 0.12 eV/Å. Atoms tagged 0 stayed where the potentials put them, and those tagged 2 moved as one body. The undoped stacks' and crystalline oxides' values were calculated beforehand in our DFT code, with the same PAW files. A threshold shift is the vacuum step of a blank, which is the same stack with a layer of HfO₂, less this stack's. The learned potential is poor for open 4f shells, so it melted Y in place of Tb, and only the DFT relaxation tells the two apart. There Tb is trivalent, with its 4f electrons held in the core, so their levels are left out of the gap.", "check_against_measurements": "This method missed its check: for six elements, differences between mean shifts were 0.32 V off, where 0.25 was allowed and predicting no change gives 0.44. That supports a large change's direction, and not its size. The other quantities are unchecked. No measured shift was compared for Nb. No measured shift was compared for Tb.", "limits": "There is no silicon channel, gate metal or fixed charge, and the layer was put at the interface by hand. The potentials have no explicit long-range electrostatics. PET-MAD's energies favour large dipoles more than r²SCAN's do, so it probably exaggerates differences between layers. The slab's free faces can set its gap. The melt's height is fixed by an assumed volume for each oxide, which the added thickness mostly repeats.", "note": "This is one small glass. Its step scatters from glass to glass by 0.6 to 1.2 V, depending on the layer, so only the mean of many is a prediction. A state's shares are as our DFT code divides it among the atoms, and another division would give other shares.", "caution": "Some of these results are doubtful; see the notes after them.", "zero_of_the_shifts": "The blank only adds HfO₂ to HfO₂, which should shift nothing, yet its vacuum step lies 0.26 ± 0.05 V from that of the stack with no layer, for an unknown cause. So the zero of these shifts is unsure by about that much, and those from the blank were mostly more negative than the measured ones. This layer's mean shift is negative from the blank and positive from the stack with no layer, so the calculation doesn't show which way it moves a threshold.", "threshold_shift_of_all_cells_V": {"mean": -0.138, "standard_error": 0.072, "cells": 128, "mean_from_the_stack_with_no_layer": 0.127}, "r2SCAN": {"vacuum_step_hafnia_less_silica_eV": -2.188, "slab_gap_eV": 3.56, "highest_filled_state_shares": {"O": 0.94, "Si": 0.03, "Hf": 0.01, "Tb": 0.02, "Nb": 0.01}, "lowest_empty_state_shares": {"O": 0.31, "Si": 0.01, "Hf": 0.04, "Tb": 0.02, "Nb": 0.63}, "threshold_shift_V": 0.958, "largest_force_left_eV_per_angstrom": 0.112, "dopants": {"Nb": {"effective_coordination_number": 4.4, "oxygen_bond_angstrom": 1.913, "share_of_its_oxygens_on_Si": 0.22, "share_of_its_oxygens_on_Hf": 0.5}, "Tb": {"effective_coordination_number": 5.44, "oxygen_bond_angstrom": 2.289, "share_of_its_oxygens_on_Si": 0.24, "share_of_its_oxygens_on_Hf": 0.62}}, "Si_O_Si_bridges": 42, "oxygens_on_one_Si": 12, "O_O_bonds": 0}, "structure_from_the_learned_potentials": {"cell_angstrom": [10.5, 10.5, 30.0], "elements": "O Si O O Si Si O O O O O Si O Si O Si O O Si O O O O Si Si O Si O Si O Si O O O Si Si O O Si O O O Si O Si O Si Si Si O O O Si Si O O O Si O O O O O O O Si O O O O O O O O O Hf Hf O O O O O O O O Hf O O O O O O O Hf O O O O O O Hf Hf O O O O Hf O Hf Hf O O O Hf Hf O O O O Hf O O O Hf O Hf O O O Hf Hf Hf O Hf O Hf O Hf Hf Hf Hf O O Hf O O O Tb O O O O O O O Nb O O Tb Tb O O Nb O Tb O Nb Nb", "tags": "100000110010011000101101101111001010101110010001001100001110001000001010212211122222122112221212211112211111122111121221112122222222221111221111111111111111111111111111", "positions_angstrom": [[8.327, 9.389, 9.82], [5.124, 1.172, 6.408], [5.323, 3.706, 8.746], [8.865, 1.651, 6.111], [7.66, 2.62, 6.63], [10.136, 1.412, 7.081], [10.068, 9.704, 12.001], [6.169, 10.077, 11.254], [8.237, 4.099, 6.378], [4.528, 6.225, 8.752], [9.669, 7.477, 14.246], [8.641, 9.618, 8.238], [7.549, 8.554, 5.387], [5.179, 0.824, 11.325], [2.759, 3.319, 12.578], [0.167, 6.698, 8.772], [8.772, 8.165, 7.536], [3.753, 8.69, 9.213], [2.952, 10.023, 9.56], [9.89, 0.076, 7.96], [9.66, 4.197, 10.242], [1.877, 1.672, 17.061], [0.75, 8.021, 7.976], [8.912, 6.149, 13.826], [1.198, 9.593, 11.835], [2.434, 0.303, 8.272], [7.096, 8.86, 10.774], [9.46, 4.787, 14.533], [2.217, 3.935, 11.192], [3.362, 4.483, 10.203], [5.025, 7.752, 8.797], [9.002, 6.321, 5.568], [6.011, 1.954, 10.504], [10.246, 2.674, 8.11], [0.622, 1.49, 15.879], [6.013, 2.256, 8.943], [1.328, 0.724, 12.352], [3.163, 4.462, 7.349], [10.375, 2.828, 9.754], [1.138, 5.078, 11.706], [9.242, 1.187, 13.367], [3.552, 1.296, 6.028], [1.809, 5.321, 7.047], [1.886, 8.492, 12.724], [9.44, 5.14, 6.596], [1.423, 5.681, 8.6], [2.34, 0.419, 6.662], [10.145, 5.452, 11.167], [8.935, 7.883, 5.928], [7.305, 10.165, 7.514], [1.602, 9.538, 10.304], [1.234, 2.409, 14.681], [4.047, 4.688, 8.741], [1.264, 8.144, 6.427], [5.156, 1.198, 8.046], [0.493, 4.634, 6.326], [6.217, 7.855, 9.866], [10.084, 0.914, 12.088], [9.771, 1.59, 10.652], [9.471, 5.82, 8.074], [0.996, 1.225, 6.257], [10.416, 8.448, 5.523], [9.034, 5.755, 12.257], [2.024, 6.709, 6.18], [6.22, 2.295, 5.918], [6.49, 9.203, 6.466], [7.465, 2.416, 8.234], [5.609, 8.139, 7.321], [10.284, 6.852, 10.311], [2.268, 9.375, 6.14], [1.422, 2.879, 10.223], [5.518, 10.246, 5.731], [4.455, 4.977, 24.563], [5.313, 3.566, 18.645], [6.94, 10.226, 22.796], [8.414, 3.226, 24.183], [9.841, 6.844, 20.479], [2.947, 2.753, 19.136], [7.838, 3.553, 19.4], [1.69, 3.223, 22.797], [4.457, 8.475, 24.56], [6.937, 3.227, 22.8], [9.662, 3.235, 22.595], [4.458, 1.476, 24.56], [3.152, 5.087, 20.383], [5.825, 4.977, 23.09], [4.415, 10.228, 22.603], [3.687, 2.732, 15.236], [4.922, 8.12, 15.373], [1.69, 6.723, 22.799], [2.015, 1.471, 24.61], [9.71, 1.478, 24.549], [0.16, 3.152, 18.927], [0.576, 4.974, 23.082], [7.233, 9.378, 14.637], [7.269, 8.477, 24.611], [2.014, 4.971, 24.612], [0.366, 1.505, 20.95], [8.096, 10.265, 18.621], [5.258, 1.451, 20.692], [1.343, 1.458, 19.099], [0.579, 8.472, 23.08], [4.411, 6.728, 22.605], [5.721, 4.996, 20.902], [0.408, 8.6, 20.949], [2.656, 0.038, 19.616], [6.783, 5.098, 18.619], [4.705, 8.056, 12.877], [4.868, 8.243, 17.409], [0.58, 1.472, 23.079], [7.27, 1.475, 24.61], [2.613, 6.694, 14.69], [3.137, 8.197, 20.209], [9.404, 10.268, 20.459], [4.375, 3.457, 20.444], [2.015, 8.474, 24.611], [2.873, 8.384, 17.483], [6.939, 6.726, 22.801], [1.692, 10.224, 22.794], [2.969, 1.565, 13.67], [0.602, 4.916, 16.71], [8.296, 6.347, 19.2], [9.708, 4.978, 24.556], [9.429, 3.123, 20.509], [9.71, 8.475, 24.551], [8.416, 6.724, 24.184], [4.41, 3.232, 22.605], [9.662, 6.727, 22.595], [7.268, 4.976, 24.613], [3.16, 3.222, 24.189], [8.416, 10.225, 24.181], [5.827, 1.476, 23.089], [9.666, 10.227, 22.595], [3.162, 10.222, 24.186], [0.225, 10.324, 18.882], [9.358, 4.118, 16.336], [5.302, 9.753, 18.669], [4.406, 6.708, 20.523], [3.162, 6.722, 24.189], [5.828, 8.477, 23.088], [4.382, 9.958, 20.426], [8.274, 1.4, 20.656], [10.456, 4.934, 20.942], [1.553, 8.679, 18.915], [5.184, 6.594, 18.629], [5.568, 8.392, 21.036], [7.444, 8.161, 12.188], [2.094, 4.621, 15.08], [4.727, 1.256, 12.782], [9.876, 8.201, 17.737], [3.209, 4.502, 17.041], [0.365, 10.454, 15.602], [8.459, 8.48, 20.377], [7.559, 4.698, 16.907], [6.93, 7.892, 17.118], [6.41, 7.986, 13.872], [3.059, 10.166, 14.472], [3.793, 0.486, 10.528], [6.718, 1.483, 18.902], [1.648, 4.823, 18.665], [5.212, 1.515, 17.203], [9.754, 2.199, 16.428], [3.289, 8.309, 14.097], [0.921, 6.77, 19.223], [9.391, 9.602, 14.332], [7.288, 6.346, 14.176], [8.213, 8.371, 18.337], [3.799, 2.645, 17.128]]}, "structure_after_r2SCAN": {"cell_angstrom": [10.5, 10.5, 30.0], "elements": "O Si O O Si Si O O O O O Si O Si O Si O O Si O O O O Si Si O Si O Si O Si O O O Si Si O O Si O O O Si O Si O Si Si Si O O O Si Si O O O Si O O O O O O O Si O O O O O O O O O Hf Hf O O O O O O O O Hf O O O O O O O Hf O O O O O O Hf Hf O O O O Hf O Hf Hf O O O Hf Hf O O O O Hf O O O Hf O Hf O O O Hf Hf Hf O Hf O Hf O Hf Hf Hf Hf O O Hf O O O Tb O O O O O O O Nb O O Tb Tb O O Nb O Tb O Nb Nb", "tags": "100000110010011000101101101111001010101110010001001100001110001000001010212211122222122112221212211112211111122111121221112122222222221111221111111111111111111111111111", "positions_angstrom": [[8.328, 9.387, 9.822], [5.124, 1.172, 6.408], [5.323, 3.706, 8.746], [8.865, 1.651, 6.111], [7.66, 2.62, 6.63], [10.136, 1.412, 7.081], [10.081, 9.659, 11.968], [6.152, 10.06, 11.227], [8.237, 4.099, 6.378], [4.528, 6.225, 8.752], [9.641, 7.364, 14.251], [8.641, 9.618, 8.238], [7.549, 8.554, 5.387], [5.18, 0.814, 11.312], [2.744, 3.301, 12.602], [0.167, 6.698, 8.772], [8.772, 8.165, 7.536], [3.753, 8.69, 9.213], [2.951, 10.019, 9.558], [9.89, 0.076, 7.96], [9.665, 4.178, 10.228], [1.926, 1.489, 17.075], [0.75, 8.021, 7.976], [8.872, 6.048, 13.816], [1.21, 9.542, 11.836], [2.434, 0.303, 8.272], [7.096, 8.853, 10.766], [9.393, 4.672, 14.516], [2.22, 3.922, 11.201], [3.365, 4.474, 10.211], [5.025, 7.752, 8.797], [9.002, 6.321, 5.568], [6.007, 1.947, 10.5], [10.246, 2.674, 8.11], [0.681, 1.332, 15.878], [6.013, 2.256, 8.943], [1.339, 0.675, 12.347], [3.163, 4.462, 7.349], [10.385, 2.811, 9.752], [1.132, 5.058, 11.701], [9.257, 1.13, 13.348], [3.552, 1.296, 6.028], [1.809, 5.321, 7.047], [1.881, 8.459, 12.761], [9.44, 5.14, 6.596], [1.423, 5.681, 8.6], [2.34, 0.419, 6.662], [10.141, 5.429, 11.156], [8.935, 7.883, 5.928], [7.305, 10.165, 7.514], [1.622, 9.496, 10.31], [1.276, 2.297, 14.71], [4.047, 4.688, 8.741], [1.264, 8.144, 6.427], [5.156, 1.198, 8.046], [0.493, 4.634, 6.326], [6.22, 7.841, 9.867], [10.103, 0.87, 12.07], [9.792, 1.563, 10.643], [9.471, 5.82, 8.074], [0.996, 1.225, 6.257], [10.416, 8.448, 5.523], [9.017, 5.694, 12.242], [2.024, 6.709, 6.18], [6.22, 2.295, 5.918], [6.49, 9.203, 6.466], [7.465, 2.416, 8.234], [5.609, 8.139, 7.321], [10.283, 6.837, 10.314], [2.268, 9.375, 6.14], [1.428, 2.864, 10.236], [5.518, 10.246, 5.731], [4.51, 4.735, 24.59], [5.362, 3.346, 18.665], [6.994, 9.984, 22.822], [8.469, 2.985, 24.209], [9.91, 6.604, 20.501], [2.999, 2.522, 19.173], [7.868, 3.332, 19.478], [1.745, 2.981, 22.824], [4.512, 8.233, 24.587], [6.992, 2.986, 22.827], [9.717, 2.993, 22.622], [4.513, 1.234, 24.587], [3.217, 4.854, 20.411], [5.88, 4.735, 23.117], [4.47, 9.986, 22.63], [3.751, 2.592, 15.252], [4.944, 8.048, 15.388], [1.745, 6.481, 22.826], [2.07, 1.229, 24.637], [9.764, 1.236, 24.576], [0.193, 2.892, 18.944], [0.631, 4.732, 23.109], [7.247, 9.305, 14.697], [7.324, 8.236, 24.638], [2.069, 4.729, 24.639], [0.44, 1.266, 20.97], [8.18, 10.016, 18.662], [5.318, 1.216, 20.721], [1.404, 1.22, 19.11], [0.634, 8.23, 23.106], [4.466, 6.487, 22.631], [5.781, 4.769, 20.931], [0.469, 8.369, 20.978], [2.729, -0.192, 19.632], [6.84, 4.873, 18.664], [4.713, 8.042, 12.895], [4.952, 8.04, 17.427], [0.635, 1.231, 23.106], [7.325, 1.234, 24.637], [2.647, 6.631, 14.706], [3.193, 7.974, 20.28], [9.472, 10.02, 20.473], [4.436, 3.231, 20.461], [2.07, 8.232, 24.637], [2.955, 8.155, 17.538], [6.994, 6.484, 22.827], [1.747, 9.982, 22.821], [2.999, 1.499, 13.652], [0.632, 4.707, 16.701], [8.365, 6.113, 19.227], [9.763, 4.737, 24.583], [9.485, 2.878, 20.536], [9.765, 8.233, 24.578], [8.47, 6.483, 24.21], [4.465, 2.99, 22.632], [9.717, 6.485, 22.622], [7.323, 4.734, 24.64], [3.215, 2.98, 24.216], [8.471, 9.983, 24.207], [5.882, 1.234, 23.115], [9.72, 9.985, 22.622], [3.217, 9.98, 24.213], [0.3, 10.086, 18.894], [9.394, 3.924, 16.279], [5.378, 9.542, 18.698], [4.458, 6.477, 20.546], [3.217, 6.48, 24.216], [5.883, 8.235, 23.115], [4.443, 9.722, 20.456], [8.349, 1.152, 20.69], [10.52, 4.69, 20.962], [1.629, 8.447, 18.959], [5.248, 6.38, 18.658], [5.631, 8.152, 21.059], [7.451, 8.186, 12.2], [2.194, 4.512, 15.101], [4.764, 1.245, 12.781], [9.948, 7.942, 17.798], [3.274, 4.317, 17.082], [0.43, 10.301, 15.564], [8.529, 8.232, 20.408], [7.62, 4.451, 16.968], [6.993, 7.642, 17.125], [6.424, 7.943, 13.873], [3.1, 10.128, 14.473], [3.777, 0.489, 10.54], [6.78, 1.244, 18.921], [1.678, 4.568, 18.692], [5.252, 1.318, 17.199], [9.8, 2.01, 16.43], [3.301, 8.258, 14.118], [1.006, 6.537, 19.27], [9.397, 9.52, 14.286], [7.249, 6.268, 14.144], [8.275, 8.119, 18.361], [3.85, 2.446, 17.137]]}, "notes_on_the_results": {"known_limit": "Where our DFT code holds a lanthanide's 4f shell in the core, it uses pslibrary's PAW files with an added f projector. That projector was set by agreement with VASP, so a repeat in VASP isn't wholly independent. "}, "run_times": ["melt and quench of 2 cells with the learned potential PET-MAD, 64 runs (168 atoms): 2,110 to 5,756 s each on 4 vCPUs (AMD EPYC, Intel Xeon).", "r²SCAN relaxation in our DFT code, 128 runs (168 atoms): 141 to 1,227 s each on 16 vCPUs (AMD EPYC, Intel Xeon).", "HSE06 single point in our DFT code, 4 runs (168 atoms): 643 to 1,823 s each on 16 vCPUs (AMD EPYC, Intel Xeon)."]}